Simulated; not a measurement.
{"material": "Pt₇Cu on AlN(0001)", "family": "contacts to nitride semiconductors", "design": {"semiconductor": "AlN", "face": "(0001)", "contact": "Pt7Cu"}, "name": "Pt₇Cu on AlN(0001)", "semiconductor": "AlN", "semiconductor_face": "(0001)", "contact": "Pt7Cu", "contact_structure": "relaxed from COD 9017665", "contact_space_group": "Fm-3m", "spin": "none, so any magnetic order is left out", "terminating_element": null, "segregated_element": null, "method": "Periodic cells of alternating semiconductor and contact, each with two interfaces and its own orientation of the contact, which takes the strain. The learned potential PET-MAD chose each cell's endings and arrangement. Our DFT code then relaxed all but the semiconductor's middle in r²SCAN (PAW, 480 eV). A barrier joins r²SCAN's Fermi level to the bulk's HSE06 band edges through the electrostatic potential in that middle, with spin–orbit coupling in the valence edge. It is the named face's, and the interface energy is the mean of that face's and the opposite one's. The interface energy is against the bulk semiconductor and the strained contact, whose strain energy is the learned potential's, at the chemical potentials given, which are in the middle of any range that is left free, and against the pure element for any added atoms. That with no reservoir has each cell at the potentials that favour it least, of those that the two crystals allow. A relaxation has settled once its forces are under 0.12 eV/Å and the next step promises under 0.03 eV, or once they are under 0.35 eV/Å and two steps have gained under 0.03 eV.", "check_against_measurements": {"summary": "This method failed its comparison with measurements on such contacts. Against published electron barriers of 13 contacts on GaN and AlN, it was 1.16 eV off (root mean square), though studies of n-type and p-type layers differ by more than that among themselves. Within one study, the difference between two contacts was 1.00 eV off, which is worse than the 0.42 eV of predicting none. AlGaN₂, BN, most compounds and interface energies are unchecked. That comparison came before the search was made to favour stoichiometric faces, and a rerun of most of its cases was still worse than predicting none. The calculated gaps of GaN and AlN are 3.15 and 5.61 eV, against a measured 3.43 (Liu et al., MRS Proceedings) and 6.02 (Physical Review B 82, 075208, 2010). So these values are this method's, and aren't known to be a real contact's.", "properties": {}}, "notes": ["with one cell, the barrier is that of the arrangement found, and another search could give a different one", "on this polar face the barrier is rough, as the potential's slope in the semiconductor's middle is followed in a straight line to the face", "every interface is clean and at 0 K; the search lets the outer 3 to 4 Å of each crystal mix, which for a reactive metal can take up most or all of the contact, as that may be only 11 Å thick", "the search is short and can miss the lowest arrangement, and the barriers have no image lowering or band bending", "the k-mesh is shifted to leave out the zone's centre, so states at a band's very edge aren't sampled; a negative barrier means that the Fermi level lies in the band, and its size is rough", "VASP supplied the band edges' small steps from the k-mesh to the true extrema, and the spin–orbit shift", "in choosing the cells, any more or less N than a stoichiometric face has was priced at whichever end of the semiconductor's range of chemical potentials favours it least", "the search could add or remove outer atoms, so the element that meets the contact needn't be the one that usually ends this face"], "electron_barrier_eV": 3.48, "hole_barrier_eV": 2.13, "hse06_band_gap_eV": 5.61, "interface_energy_J_per_m2": 1.55, "interface_energy_with_no_reservoir_J_per_m2": 1.66, "values_are": "means over the cells", "cells_without_a_result": 0, "barrier_standard_error_eV": 0.27, "barrier_standard_error_is": "from the 0.27 eV by which such a contact's cells usually scatter", "chemical_potentials_against_the_elements_eV": {"Al": -1.63, "N": -1.63, "Pt": -0.05, "Cu": -0.36}, "cells": [{"contact_face": "(111)", "contact_strains_percent": [-2.5, -2.5], "area_angstrom2": 25.1, "formula": "Al27Cu2N27Pt21", "electron_barrier_eV": 3.48, "hole_barrier_eV": 2.13, "interface_energy_J_per_m2": 1.55, "rough_electron_barrier_at_the_opposite_face_eV": 3.59, "k_mesh": [6, 6, 1], "largest_force_eV_per_angstrom": 0.063, "relaxation_settled": true, "thickest_mixed_layer_angstrom": 0.0, "contact_atoms": 23, "contact_atoms_over_3.6_angstrom_from_the_semiconductors": 16, "structure_from_the_learned_potential": {"lattice_angstrom": [[0.0, 5.38, 0.0], [-4.659, -2.69, 0.0], [1.492, 2.683, 36.539]], "species": ["Pt", "Pt", "Pt", "Pt", "Pt", "Pt", "Pt", "N", "N", "N", "Al", "Al", "Al", "N", "N", "N", "Al", "Al", "Al", "N", "N", "N", "Al", "Al", "Al", "N", "N", "N", "Al", "Al", "Al", "N", "N", "N", "Al", "Al", "Al", "N", "N", "N", "Al", "Al", "Al", "N", "N", "N", "Al", "Al", "Al", "N", "N", "N", "Al", "Al", "Al", "N", "N", "N", "Al", "Al", "Al", "Pt", "Pt", "Pt", "Pt", "Cu", "Pt", "Pt", "Pt", "Pt", "Pt", "Pt", "Pt", "Cu", "Pt", "Pt", "Pt"], "cartesian_positions_angstrom": [[-2.343, 2.206, -14.515], [-4.646, -1.793, -14.522], [-2.299, -0.488, -14.507], [-4.649, 0.872, -14.486], [-0.509, 5.076, -12.197], [-3.12, 0.591, -12.195], [-1.04, 2.404, -12.194], [-0.019, 5.366, -10.179], [-3.104, 0.016, -10.18], [-1.536, 2.673, -10.176], [-3.106, 1.801, -9.669], [-4.647, -0.908, -9.669], [-1.564, 4.472, -9.668], [-4.65, -0.903, -7.761], [-3.106, 1.801, -7.761], [-1.561, -0.903, -7.76], [-3.106, 0.003, -7.173], [-1.549, 2.686, -7.174], [-0.004, -0.004, -7.173], [-3.106, 0.001, -5.27], [-0.002, -0.002, -5.271], [-1.551, 2.688, -5.271], [0.001, 1.792, -4.682], [-1.554, 4.481, -4.682], [-3.106, 1.793, -4.682], [0.0, 1.793, -2.781], [-1.553, 4.483, -2.781], [-3.106, 1.793, -2.781], [-3.106, 0.0, -2.193], [0.0, 0.0, -2.193], [-1.553, 2.69, -2.193], [-3.106, 0.0, -0.294], [0.0, 0.0, -0.294], [-1.553, 2.69, -0.294], [0.0, 1.793, 0.294], [-1.553, 4.483, 0.294], [-3.106, 1.793, 0.294], [0.0, 1.793, 2.193], [-1.553, 4.483, 2.193], [-3.106, 1.793, 2.193], [-3.106, 0.0, 2.781], [0.0, 0.0, 2.781], [-1.553, 2.69, 2.781], [-3.106, 0.0, 4.683], [-0.001, 0.0, 4.683], [-1.554, 2.69, 4.683], [-0.001, 1.794, 5.272], [-1.554, 4.483, 5.272], [-3.107, 1.793, 5.272], [-1.553, 4.483, 7.175], [-0.0, 1.796, 7.175], [-3.108, 1.794, 7.176], [-1.555, 2.69, 7.759], [-3.104, 0.0, 7.76], [-0.002, 0.004, 7.759], [-1.56, 2.686, 9.672], [-0.004, 0.008, 9.674], [-3.1, -0.002, 9.675], [-3.125, 1.786, 10.295], [-0.001, 1.814, 10.3], [-1.538, 4.471, 10.301], [-0.041, 3.568, 12.574], [-2.363, -0.482, 12.698], [-0.034, 0.893, 12.697], [-2.389, 2.223, 12.702], [-3.15, -1.812, 15.006], [-0.824, -0.472, 15.067], [-0.816, 2.221, 15.068], [-3.153, 0.882, 15.069], [-1.6, 0.873, 17.389], [-1.602, 3.556, 17.381], [-3.923, -0.471, 17.382], [-3.935, 2.222, 17.381], [-0.046, 3.558, 19.682], [-0.046, 0.892, 19.708], [-2.394, 2.203, 19.707], [-2.356, -0.488, 19.705]]}, "structure_relaxed_in_r2scan": {"lattice_angstrom": [[0.0, 5.38, 0.0], [-4.659, -2.69, 0.0], [1.473, 2.617, 36.545]], "species": ["Pt", "Pt", "Pt", "Pt", "Pt", "Pt", "Pt", "N", "N", "N", "Al", "Al", "Al", "N", "N", "N", "Al", "Al", "Al", "N", "N", "N", "Al", "Al", "Al", "N", "N", "N", "Al", "Al", "Al", "N", "N", "N", "Al", "Al", "Al", "N", "N", "N", "Al", "Al", "Al", "N", "N", "N", "Al", "Al", "Al", "N", "N", "N", "Al", "Al", "Al", "N", "N", "N", "Al", "Al", "Al", "Pt", "Pt", "Pt", "Pt", "Cu", "Pt", "Pt", "Pt", "Pt", "Pt", "Pt", "Pt", "Cu", "Pt", "Pt", "Pt"], "cartesian_positions_angstrom": [[-2.363, 2.227, -14.508], [-4.664, -1.772, -14.518], [-2.313, -0.472, -14.523], [-4.664, 0.893, -14.473], [-0.481, 5.083, -12.188], [-3.121, 0.554, -12.195], [-1.041, 2.4, -12.19], [-0.018, 5.36, -10.179], [-3.106, 0.015, -10.183], [-1.53, 2.67, -10.185], [-3.102, 1.798, -9.667], [-4.647, -0.912, -9.664], [-1.563, 4.47, -9.668], [-4.65, -0.906, -7.756], [-3.104, 1.797, -7.758], [-1.561, -0.906, -7.758], [-3.105, -0.001, -7.17], [-1.549, 2.684, -7.17], [-0.002, -0.007, -7.171], [-3.105, -0.001, -5.269], [-0.001, -0.003, -5.269], [-1.552, 2.687, -5.269], [0.001, 1.791, -4.682], [-1.553, 4.48, -4.682], [-3.106, 1.791, -4.682], [0.0, 1.793, -2.781], [-1.553, 4.483, -2.781], [-3.106, 1.793, -2.781], [-3.106, 0.0, -2.193], [0.0, 0.0, -2.193], [-1.553, 2.69, -2.193], [-3.106, 0.0, -0.294], [0.0, 0.0, -0.294], [-1.553, 2.69, -0.294], [0.0, 1.793, 0.294], [-1.553, 4.483, 0.294], [-3.106, 1.793, 0.294], [0.0, 1.793, 2.193], [-1.553, 4.483, 2.193], [-3.106, 1.793, 2.193], [-3.106, 0.0, 2.781], [0.0, 0.0, 2.781], [-1.553, 2.69, 2.781], [-3.106, 0.001, 4.681], [-0.0, 0.001, 4.681], [-1.553, 2.691, 4.681], [-0.0, 1.794, 5.269], [-1.553, 4.484, 5.269], [-3.106, 1.794, 5.27], [-1.553, 4.485, 7.169], [-0.0, 1.797, 7.169], [-3.108, 1.795, 7.17], [-1.555, 2.691, 7.758], [-3.104, 0.001, 7.76], [-0.002, 0.005, 7.759], [-1.56, 2.689, 9.659], [-0.004, 0.013, 9.661], [-3.098, 0.001, 9.664], [-3.126, 1.79, 10.287], [0.0, 1.819, 10.29], [-1.537, 4.473, 10.295], [-0.022, 3.596, 12.576], [-2.34, -0.461, 12.711], [-0.018, 0.924, 12.696], [-2.378, 2.251, 12.691], [-3.141, -1.8, 15.065], [-0.812, -0.459, 15.072], [-0.804, 2.236, 15.06], [-3.143, 0.898, 15.064], [-1.604, 0.863, 17.387], [-1.6, 3.546, 17.395], [-3.927, -0.484, 17.393], [-3.936, 2.208, 17.394], [-0.064, 3.533, 19.714], [-0.067, 0.836, 19.716], [-2.393, 2.187, 19.714], [-2.4, -0.505, 19.718]]}}], "notes_on_the_results": {"notes": ["the search could add or remove atoms at the chemical potentials given, as if from a reservoir, and the interface energy includes what that gained; had the two crystals been their only source, with pure elements left over, the same cells would give 1.66 J/m², or less if those elements reacted in turn"]}, "run_times": ["structure search with the learned potential PET-MAD (77 atoms): 536 s on 16 vCPUs (AMD EPYC).", "r²SCAN relaxation in our DFT code (77 atoms): 89 s on 16 vCPUs (AMD EPYC).", "r²SCAN single point in our DFT code (77 atoms): 252 s on 16 vCPUs (AMD EPYC)."]}